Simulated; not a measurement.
{"formula": "Sc6TcTl2", "space_group": "P-62m", "property": "orbital make-up of the electronic states", "method": {"name": "r²SCAN, with Löwdin's projections of the states", "program": "our DFT code", "known_error": "In our tests on 61 crystals, our DFT code and VASP agreed within 0.05 eV on a centre and 1 point on a share nine times in ten, but another choice of orbitals often changes a share by 10 to 60% of itself, and typically moves a centre by 0.1 eV, or by 0.3 for an early metal's d and 0.7 for a metal's p."}, "notes": ["Our DFT code projects the states on free atoms' orbitals, made orthogonal by Löwdin's method, and our own script averages over energy, so counts and shares are approximate.", "A shell's centre is the mean energy of the middle 80% of its filled states, over all its element's atoms, and its marks are the means around their 10% and 90% points. Its count includes its share of the bonds, so a formally empty shell has one too.", "Energies are from the Fermi level, and states are counted down to −12 eV, or −17 for Sc 3d, Tl 6s and Tl 6p. A shell may have gaps between its marks, so its centre is a mean and needn't be a level. Weight in a distant band can pull a mark far out, and the centre too.", "Densities of states are of both spins, and are converged to about 5%, except beside narrow peaks and in dips. Those at the Fermi level are averaged over about 0.1 eV, so beside a steep edge they take in its tail.", "The rest of the states lies in shells that aren't named, such as most elements' outer s, or in no orbital, as between the atoms. Most metals' empty p shells aren't projected on, so their neighbours' counts and shares take in part of that weight.", "The d shell of Sc is wide enough to take in part of the neighbours' states, so its weight in the filled states and at the Fermi level can be too high.", "These states are calculated without spin–orbit coupling, which would split Tl 6p."], "caution": "The crystal's structure or ground state is in some doubt; see the notes after the results.", "structure": {"cell": {"a": 7.953, "c": 3.72}, "sites": [["Sc", "3f", 0.3883, 0, 0], ["Sc", "3g", 0.7586, 0, 0.5], ["Tc", "1a", 0, 0, 0], ["Tl", "2d", "1/3", "2/3", 0.5]], "relaxed_in": "r²SCAN", "starting_structure": "a calculated one from the Open Quantum Materials Database"}, "values": {"filled_shells": {"Sc 3d": {"electrons_per_atom": 1.8, "centre_eV": -1.42, "lower_mark_eV": -3.6, "upper_mark_eV": -0.2}, "Tc 4d": {"electrons_per_atom": 6.5, "centre_eV": -1.97, "lower_mark_eV": -2.7, "upper_mark_eV": -1.2}, "Tl 6s": {"electrons_per_atom": 1.4, "centre_eV": -7.13, "lower_mark_eV": -8.1, "upper_mark_eV": -4.4}, "Tl 6p": {"electrons_per_atom": 2.8, "centre_eV": -1.86, "lower_mark_eV": -4.0, "upper_mark_eV": -0.6}}, "states_at_the_fermi_level_per_eV_per_atom": 0.87, "mean_states_per_eV_per_atom_in_ranges_from_the_fermi_level": {"−1.5 to 0 eV": 0.77, "−0.3 to 0 eV": 0.73, "0 to 0.3 eV": 1.15, "0 to 1.5 eV": 1.11}, "shares_at_the_fermi_level_percent": {"Sc 3d": 70, "Tl 6p": 10, "Tc 4d": 4, "the rest": 16}, "states_at_the_fermi_level_per_eV_per_atom_of_its_element": {"Sc 3d": 0.91, "Tc 4d": 0.35, "Tl 6s": 0.014, "Tl 6p": 0.38}}, "ground_state": {"method": "r²SCAN", "program": "our DFT code", "energy_above_hull_meV_per_atom": 1, "magnetic_order": "ferrimagnetic"}, "notes_on_the_results": {"notes": ["Within 1.5 eV of the Fermi level the density of states, per eV and atom and averaged over about 0.1 eV, is highest (1.36) at +0.70 eV. Within 1.5 eV of the Fermi level it is lowest (0.69) at −0.65 eV.", "The remaining notes are on the crystal's structure and ground state.", "DFT often gives a metal weak moments that the real one lacks, so this one's may not be real."]}, "run_times": {"this_property": ["Our DFT code, r²SCAN single point with density of states (9 atoms, 250 k-points, 1,800-point k-mesh for the density of states, spin-polarised): 53 s on 16 vCPUs (Intel Xeon)."]}}